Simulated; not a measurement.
{"formula": "Sr3ZnPdO6", "space_group": "R-3c", "property": "point defect", "of": {"defect": "N on O's site"}, "method": {"name": "HSE06 supercell at one k-point, with the atoms held where r²SCAN left them after a search in PBEsol, and corrected for its size", "program": "VASP 6.6.1, with our DFT code for the band gap and the permittivities, and pydefect 0.10.1 for the correction"}, "notes": ["Charges from +3 to −1 were calculated, in a supercell of 66 atoms whose images lie 9.6 Å apart. There, at one mean-value k-point, away from Γ, VASP relaxed 18 defect structures with PBEsol, and then, with r²SCAN, the best at each charge that the defect held. A relaxation stops, often at its first step in the second functional, once it is predicted to gain under 4 meV more in the first or 8 meV in the second, and that gain is counted. One that runs out of steps may have up to 50 meV left. The size correction (after Kumagai and Oba) uses a static permittivity of 13.1 to 14.1 by axis.", "Only the nearest neighbours are listed, so longer bonds may be left out.", "In such a compound of Pd, HSE06's gap may be too wide as well as too narrow, and the levels' depths err with it.", "The remaining notes are on the crystal's structure and ground state.", "The gap of an oxide of Zn, Cd, In or tetravalent Sn in r²SCAN is often half the real one."], "caution": "Some of these results are doubtful; see the notes after them.", "values": {"host_band_gap_eV": 3.83, "stable_charges": [2, 0, -1], "further_charges_may_be_stable": true, "transition_levels": [{"charges": "+2/0", "above_valence_band_eV": 0.95, "below_conduction_band_eV": 2.88}, {"charges": "0/-1", "above_valence_band_eV": 2.07, "below_conduction_band_eV": 1.76}]}, "structure": {"cell": {"a": 9.607, "c": 11.12}, "sites": [["Sr", "18e", 0.3658, 0, 0.25], ["Zn", "6a", 0, 0, 0.25], ["Pd", "6b", 0, 0, 0], ["O", "36f", 0.0211, 0.1731, 0.3871]], "relaxed_in": "r²SCAN", "starting_structure": "a guess, made by putting other elements into another crystal's structure, and relaxing or resizing it with learned potentials"}, "ground_state": {"method": "r²SCAN", "program": "our DFT code", "energy_above_hull_meV_per_atom": 0, "magnetic_order": "none"}, "notes_on_the_results": {"notes": ["VASP then ran HSE06 on four of the defect's structures and on the perfect cell, with the atoms held. Those are the states that were stable in r²SCAN or might become so, and the hybrid hasn't tested any other charge. The valence-band top is the perfect cell's highest level, moved by r²SCAN's step from its k-point to the true top, and the gap of 3.8 eV is HSE06's by our DFT code.", "As the Fermi level rises through the gap, the defect's charge goes from +2 to 0, then −1. (+2/0) lies 0.95 eV above the valence-band top and 2.88 eV below the conduction-band bottom. It takes more than one electron at once, but there the charge +1 lies 0.07 eV higher, so near that a negative U isn't shown. (0/−1) lies 2.07 eV above the valence-band top and 1.76 eV below the conduction-band bottom.", "Counting from the valence-band top, the study from r²SCAN's energies, in the same gap, has (+2/+1) at 0.70 eV; (+1/0) at 1.12 eV; (0/−1) at 2.15 eV.", "At a charge of −1, it has 1 Zn at 1.99 Å, 1 Pd at 2.02 Å and 4 Sr at 2.47 to 2.69 Å, where O had 1 Pd at 2.01 Å, 1 Zn at 2.19 Å and 4 Sr at 2.48 to 2.71 Å. At a charge of 0, with one unpaired electron and 83% of the atoms' spin on one N, it has 1 Pd at 1.97 Å, 1 Zn at 2.07 Å and 4 Sr at 2.61 to 2.80 Å, where O had 1 Pd at 2.01 Å, 1 Zn at 2.19 Å and 4 Sr at 2.48 to 2.71 Å. At a charge of +2, with one unpaired electron and 49% of the atoms' spin on one N, it has 1 O at 1.36 Å, 1 Zn at 2.00 Å, 1 Pd at 2.01 Å and 1 Sr at 2.50 Å, where O had 1 Pd at 2.01 Å, 1 Zn at 2.19 Å and 4 Sr at 2.48 to 2.71 Å (of which 3 Sr are now 3.03 to 3.79 Å away), and lies 1.2 Å off the site.", "At a charge of +2, HSE06 leaves a force of 1.5 eV/Å, net of any in the perfect cell, on an atom, so that state might gain up to some tenths of an eV by relaxing."], "on_the_method": {"known_error": "Only two deep acceptors' levels were checked, which were 0.06 and 0.13 eV deeper than measured."}}, "run_times": {"this_property": ["Our DFT code, r²SCAN single point (22 atoms, 32 k-points): 18 s on 4 vCPUs (Intel Xeon).", "Our DFT code, HSE06 single point with band energies (22 atoms, 32 k-points, bands at 1 k-point): 82 s on 16 vCPUs (Intel Xeon).", "Our DFT code, r²SCAN single point with band energies (22 atoms, 80 k-points, bands at 4 k-points): 24 s on 4 vCPUs (Intel Xeon).", "Our DFT code, r²SCAN DFPT Γ-point phonons, permittivity and Born charges with their ground state (22 atoms, 54 k-points, further k-points of its own for the field's response): 45 s on 16 vCPUs (AMD EPYC).", "pydefect, finite-size charge corrections, 23 runs: 2 to 4 s each on 4 vCPUs (AMD EPYC), summing to 60 s.", "Its runs, timed or not, include those on the perfect crystal, and the semilocal search for the defect's structures."]}}